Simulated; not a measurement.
{"molecule": "CrS", "what": "How chromium monosulfide ionises, takes up an electron and breaks into ions, in the gas", "formula": "CrS", "about": "Each species is calculated as one molecule in vacuum, in its lowest form found. Molecules are chosen to fill series, and some have never been made.", "series": ["The ions of MS, in the gas", "The ions of CrSₙ, in the gas", "Ions by the loss of S from MS, in the gas", "Ions by the loss of S from CrSₙ, in the gas"], "method": {"program": "PySCF 2.15.1, with density fitting. Our own code converges most of its orbitals, by direct minimisation, moves the atoms, and does some of its sums in a faster order.", "structures": "Relaxed in ωB97X-D3(BJ) and def2-TZVP (def2-SVP on C and H past 12 atoms), with core potentials beyond Kr, and with diffuse s and p functions for an anion. Differences of its forces gave the harmonic vibrations. Hirshfeld's charges and spins rest on spherical, spin-restricted Hartree–Fock atoms in their ground configurations, with fractional fillings.", "search": "A neutral's shapes, conformers and spins were searched with the learned potential OrbMol-v2, and then with DFT. Each ion was relaxed in its likely spins, first in def2-SVP, from the neutral's structure, from forms that the potential proposed and, with up to 8 atoms, from stretched and bent ones. It's the lowest form that any start reached, even if its bonds changed. Other isomers weren't searched for, and may lie lower.", "energies": "Differences of single points on those structures, with all electrons and scalar relativity (X2C), in x2c-TZVPPall with diffuse s, p and d functions (on H, x2c-TZVPall with a diffuse s). Each electronic state is the lowest found in ωB97X-D3(BJ), and the other methods start from it. Open shells are unrestricted, and so is a singlet where that was found to lower it. The main method is ωB97M-V, whose VV10 term is added after convergence, and B2GP-PLYP is a double hybrid. Each species has the spin that is lowest in ωB97M-V, unless all three other functionals put another lower. PBE0, and r²SCAN more so, tend to spread a hole or an extra electron too widely, which makes such ions too stable. An anion counts only if it holds its electron, in ωB97M-V and at its own structure, since the energy of one that doesn't depends on the basis.", "CCSD(T)": "On BHandHLYP's determinant of the same state, in x2c-QZVPPall with diffuse s to f functions (on H, x2c-TZVPPall with diffuse s and p). The empty orbitals are cut to the natural ones with fillings over about 10⁻⁴, and MP2 adds the rest. The valence is correlated, with the outer core of groups 1 to 12 and the filled d shell of groups 13 and 14. It isn't extrapolated to a complete basis.", "shared_terms": "Every method's value includes the same spin–orbit shift, from two-component X2C with Boettger's screening, in a split-valence basis, with 30% exact and 70% non-collinear Slater exchange, whose spin part is scaled where a transition metal's spin would otherwise change. In tests that scaling itself lowered a state by up to 0.14 eV (2% of an ionisation energy), and which states had it isn't recorded. The shift can also miss much of a degenerate level's lowering, which matters most in small radicals of heavy metals. Adiabatic values and thresholds are for 0 K, with the same unscaled zero-point energies. Vertical ones have none. An affinity is positive where the anion lies below the neutral."}, "checks_against_measurements": ["On 24 measured vertical ionisation energies of transition metals' compounds (d⁰ and d¹⁰ halides and oxides, metallocenes and two carbonyls), ωB97M-V is off by a mean of 0.22 eV (2.3%), which passes the limit of 5% that was set beforehand, as do its trends. It had no case like this one, so this counts as unchecked.", "On 23 measured adiabatic ionisation energies of transition metals' compounds (small oxides, carbonyls, Cp compounds and three monofluorides), ωB97M-V is off by a mean of 0.22 eV (2.9%), which passes the limit of 5% that was set beforehand, as do its trends. It had no case like this one, so this counts as unchecked.", "On 36 measured adiabatic electron affinities of transition metals' compounds (mostly oxides and carbonyls, with only two halides), ωB97M-V is off by a mean of 0.20 eV (9.8%), which passes the limit of 12% that was set beforehand, as do its trends. It had no case like this one, so this counts as unchecked.", "On 14 measured vertical detachment energies (two thirds of them of metal halides' closed-shell anions), ωB97M-V is off by a mean of 0.13 eV (2.7%), but that is too few to judge. It gave no value for 1 more. Its mean signed error is -2.0%, and its largest is 0.22 eV. Its differences between related molecules are 17% off, and 5 of the 5 that are clearly not zero have the right sign. The other methods' mean errors are PBE0-D3(BJ) 11.1% on 14, r²SCAN-D4 15.0% on 14, B2GP-PLYP-D3(BJ) 5.4% on 14, CCSD(T) 1.2% on 14.", "On 16 measured thresholds of dissociative ionisation (of halomethanes, three hydrides and three carbonyls), ωB97M-V is off by a mean of 0.25 eV (2.1%), which passes the limit of 3% that was set beforehand, as do its trends. It had no case like this one, so this counts as unchecked.", "Vertical affinities and the other thresholds have no check of their own."], "check_of_the_search": "120 of these molecules, of up to 25 atoms, were drawn at random and calculated again from other starts, with twice the search. Of 63 main-group ones, 59 kept their ionisation energies and adiabatic affinity within 0.05 eV (about 0.5% of an ionisation energy), and in 1 a value changed by over 0.2 eV or only one search found the ion. Of 57 with a transition metal, 54 kept their ionisation energies and adiabatic affinity within 0.05 eV (about 0.5% of an ionisation energy), and in none a value changed by over 0.2 eV or only one search found the ion.", "check_in_a_second_code": "Psi4 1.11 repeated ωB97M-V's single points for 56 small molecules drawn at random, from its own first guess and with no search for the electronic state. Of 99 adiabatic ionisation energies and affinities, 88 agree within 0.02 eV (about 0.2% of an ionisation energy, or 1% of an affinity), and 9 differ by over 0.1 eV. In 8 of those Psi4's total energies are the higher, as they would be if it stopped in a higher state. The median difference is 0.3 meV. ", "doubts": ["Some of these results are doubtful; see the notes after them."], "ionisation": {"vertical_ionisation_energy": {"eV": {"ωB97M-V": 7.66, "PBE0-D3(BJ)": 7.71, "r²SCAN-D4": 7.74, "B2GP-PLYP-D3(BJ)": 7.6, "CCSD(T)": 7.62}, "agreement": "They agree on its sign, and span 0.14 eV (2% of ωB97M-V's).", "of_which_eV": {"spin–orbit": 0.02}}, "adiabatic_ionisation_energy": {"eV": {"ωB97M-V": 7.65, "PBE0-D3(BJ)": 7.71, "r²SCAN-D4": 7.73, "B2GP-PLYP-D3(BJ)": 7.59, "CCSD(T)": 7.6}, "agreement": "They agree on its sign, and span 0.14 eV (2% of ωB97M-V's).", "of_which_eV": {"zero-point": 0.0, "spin–orbit": 0.02}}, "the_ion's_relaxation_from_the_neutral's_structure_in_ωB97M-V_eV": -0.01, "the_orbital_that_is_emptied_in_ωB97M-V": {"percent_on": {"S 3p": 76, "Cr 3d": 20, "beyond the free atoms' filled and partly filled shells": 4}, "rms_radius_Å": 1.7, "without_that_electron_it_is_a": "quartet"}}, "attachment": {"vertical_electron_affinity": {"eV": {"ωB97M-V": 1.66, "PBE0-D3(BJ)": 1.66, "r²SCAN-D4": 1.73, "B2GP-PLYP-D3(BJ)": 1.66, "CCSD(T)": 1.72}, "agreement": "They agree on its sign, and span 0.07 eV (4% of ωB97M-V's).", "of_which_eV": {"spin–orbit": -0.02}}, "adiabatic_electron_affinity": {"eV": {"ωB97M-V": 1.66, "PBE0-D3(BJ)": 1.66, "r²SCAN-D4": 1.73, "B2GP-PLYP-D3(BJ)": 1.65, "CCSD(T)": 1.71}, "agreement": "They agree on its sign, and span 0.08 eV (5% of ωB97M-V's).", "of_which_eV": {"zero-point": 0.0, "spin–orbit": -0.02}}, "anion's_vertical_detachment_energy": {"eV": {"ωB97M-V": 1.67, "PBE0-D3(BJ)": 1.67, "r²SCAN-D4": 1.75, "B2GP-PLYP-D3(BJ)": 1.66, "CCSD(T)": 1.74}, "agreement": "They agree on its sign, and span 0.09 eV (5% of ωB97M-V's).", "of_which_eV": {"spin–orbit": -0.01}}, "the_ion's_relaxation_from_the_neutral's_structure_in_ωB97M-V_eV": 0.0, "the_extra_electron's_orbital_in_the_relaxed_anion_in_ωB97M-V": {"percent_on": {"S 3p": 70, "Cr 3d": 20, "beyond the free atoms' filled and partly filled shells": 10}, "rms_radius_Å": 1.9, "without_that_electron_it_is_a": "quintet"}}, "breaking": {"a_threshold_is": "The least energy that an electron has to bring, for two parts at rest in their lowest forms. An ion can appear later than that, since no barrier or rate of breaking is calculated, and attachment happens only at the molecule's resonances, which aren't calculated either. A negative threshold means that the step gives out energy. To break a bond into neutrals or an ion pair, an electron usually has to excite the molecule first, which can take several eV more than the energy given. Only the breaks that are listed were calculated, and another, such as one within a ligand or the loss of H2 or HX, may need less.", "breaks": [{"parts": [{"species": "Cr", "name": "chromium atom", "spins": {"Cr": "septet", "Cr⁺": "sextet", "Cr⁻": "sextet"}, "in_ωB97M-V_eV": {"adiabatic ionisation energy": 6.77, "adiabatic electron affinity": 0.56}}, {"species": "S", "name": "sulfur atom", "spins": {"S": "triplet", "S⁺": "quartet", "S⁻": "doublet"}, "in_ωB97M-V_eV": {"adiabatic ionisation energy": 10.38, "adiabatic electron affinity": 2.13}}], "thresholds": [{"bond dissociation energy at 0 K": "CrS → Cr + S", "eV": {"ωB97M-V": 3.11, "PBE0-D3(BJ)": 3.08, "r²SCAN-D4": 3.34, "B2GP-PLYP-D3(BJ)": 2.96, "CCSD(T)": 3.16}, "agreement": "They agree on its sign, and span 0.38 eV (12% of ωB97M-V's).", "of_which_eV": {"zero-point": -0.02, "spin–orbit": 0.01}}, {"dissociative ionisation": "e⁻ + CrS → Cr⁺ + S + 2 e⁻", "eV": {"ωB97M-V": 9.87, "PBE0-D3(BJ)": 10.15, "r²SCAN-D4": 10.71, "B2GP-PLYP-D3(BJ)": 9.72, "CCSD(T)": 9.94}, "agreement": "They agree on its sign, and span 0.99 eV (10% of ωB97M-V's).", "of_which_eV": {"zero-point": -0.02, "spin–orbit": 0.01}, "dissociation_energy_of_CrS⁺_into_these_in_ωB97M-V_eV": 2.22}, {"dissociative ionisation": "e⁻ + CrS → Cr + S⁺ + 2 e⁻", "eV": {"ωB97M-V": 13.49, "PBE0-D3(BJ)": 13.48, "r²SCAN-D4": 13.71, "B2GP-PLYP-D3(BJ)": 13.22, "CCSD(T)": 13.41}, "agreement": "They agree on its sign, and span 0.49 eV (4% of ωB97M-V's).", "of_which_eV": {"zero-point": -0.02, "spin–orbit": 0.02}, "dissociation_energy_of_CrS⁺_into_these_in_ωB97M-V_eV": 5.84}, {"dissociative attachment": "e⁻ + CrS → Cr⁻ + S", "eV": {"ωB97M-V": 2.54, "PBE0-D3(BJ)": 2.76, "r²SCAN-D4": 3.02, "B2GP-PLYP-D3(BJ)": 2.49, "CCSD(T)": 2.53}, "agreement": "They agree on its sign, and span 0.53 eV (21% of ωB97M-V's).", "of_which_eV": {"zero-point": -0.02, "spin–orbit": 0.01}, "dissociation_energy_of_CrS⁻_into_these_in_ωB97M-V_eV": 4.2}, {"dissociative attachment": "e⁻ + CrS → Cr + S⁻", "eV": {"ωB97M-V": 0.98, "PBE0-D3(BJ)": 1.01, "r²SCAN-D4": 1.21, "B2GP-PLYP-D3(BJ)": 0.96, "CCSD(T)": 1.14}, "agreement": "They agree on its sign, and span 0.25 eV (26% of ωB97M-V's).", "of_which_eV": {"zero-point": -0.02, "spin–orbit": -0.01}, "dissociation_energy_of_CrS⁻_into_these_in_ωB97M-V_eV": 2.64}, {"ion pair": "e⁻ + CrS → Cr⁺ + S⁻ + e⁻", "eV": {"ωB97M-V": 7.75, "PBE0-D3(BJ)": 8.08, "r²SCAN-D4": 8.58, "B2GP-PLYP-D3(BJ)": 7.72, "CCSD(T)": 7.92}, "agreement": "They agree on its sign, and span 0.86 eV (11% of ωB97M-V's).", "of_which_eV": {"zero-point": -0.02, "spin–orbit": -0.01}}]}], "notes": ["In ωB97M-V the lowest dissociative ionisation here is e⁻ + CrS → Cr⁺ + S + 2 e⁻, at 9.87 eV. It's the lowest in the other methods too.", "In ωB97M-V the lowest dissociative attachment here is e⁻ + CrS → Cr + S⁻, at 0.98 eV. It's the lowest in the other methods too."]}, "structures": [{"species": "CrS", "spin": "quintet", "⟨S²⟩_in_ωB97M-V": 6.56, "spins_relaxed": ["singlet", "triplet", "quintet"], "starts_relaxed": {"by the learned potential": 26, "by DFT": 9}, "in_ωB97X-D3(BJ)": {"parts": [{"part": "Cr", "count": 1, "Hirshfeld_charge_e": 0.39, "Hirshfeld_spin": 4.6}, {"part": "S", "count": 1, "distances_Å": {"Cr–S": 2.126}, "Hirshfeld_charge_e": -0.39, "Hirshfeld_spin": -0.6}], "zero_point_energy_eV": 0.024, "harmonic_wavenumbers_cm⁻¹": "384", "atoms_Å": "Cr 0.000 0.000 0.000; S -1.782 0.650 0.961"}}, {"species": "CrS⁺", "spin": "quartet", "⟨S²⟩_in_ωB97M-V": 4.89, "spins_relaxed": ["doublet", "quartet", "sextet"], "starts_relaxed": {"by DFT": 9}, "in_ωB97X-D3(BJ)": {"parts": [{"part": "Cr", "count": 1, "Hirshfeld_charge_e": 0.87, "Hirshfeld_spin": 4.23}, {"part": "S", "count": 1, "distances_Å": {"Cr–S": 2.106}, "Hirshfeld_charge_e": 0.13, "Hirshfeld_spin": -1.23}], "zero_point_energy_eV": 0.025, "harmonic_wavenumbers_cm⁻¹": "397", "atoms_Å": "Cr 0.000 0.000 0.000; S -1.769 0.669 0.927"}}, {"species": "CrS⁻", "spin": "sextet", "⟨S²⟩_in_ωB97M-V": 8.82, "spins_relaxed": ["doublet", "quartet", "sextet"], "electronic_energies_of_other_low_spins_over_this_one_eV": {"quartet": {"ωB97M-V": 0.41, "PBE0-D3(BJ)": 0.61, "r²SCAN-D4": 0.72, "B2GP-PLYP-D3(BJ)": 0.52, "note": "This is a mixture of spins (⟨S²⟩ is 4.68 in ωB97M-V), so the pure quartet's gap may differ much."}}, "starts_relaxed": {"by DFT": 9}, "in_ωB97X-D3(BJ)": {"parts": [{"part": "Cr", "count": 1, "Hirshfeld_charge_e": -0.2, "Hirshfeld_spin": 5.05}, {"part": "S", "count": 1, "distances_Å": {"Cr–S": 2.146}, "Hirshfeld_charge_e": -0.81, "Hirshfeld_spin": -0.05}], "zero_point_energy_eV": 0.029, "harmonic_wavenumbers_cm⁻¹": "462", "atoms_Å": "Cr 0.000 0.000 0.000; S -1.756 0.705 1.011"}}], "notes_on_the_results": {"doubts": ["In ωB97M-V, CrS is a mixture of spins (⟨S²⟩ is 6.56, against 6.00 for a pure quintet), and no energy is corrected for that.", "In ωB97M-V, CrS⁺ is a mixture of spins (⟨S²⟩ is 4.89, against 3.75 for a pure quartet), and no energy is corrected for that.", "In ωB97M-V, CrS⁺ at the neutral's structure is a mixture of spins (⟨S²⟩ is 4.93, against 3.75 for a pure quartet), and no energy is corrected for that.", "In ωB97M-V, CrS at the anion's structure is a mixture of spins (⟨S²⟩ is 6.59, against 6.00 for a pure quintet), and no energy is corrected for that."]}, "run_times": ["search over shapes, conformers and spins, with the learned potential OrbMol-v2 (2 atoms): 11 s on 4 vCPUs (AMD EPYC).", "ωB97X-D3(BJ) relaxations of a neutral species, with its vibrations, and its single points in four functionals and with spin–orbit coupling, and its ions at that structure, its Hartree–Fock orbitals and its dipole in small fields, in PySCF, 3 runs (1 to 2 atoms): 23 to 217 s each on 4 vCPUs (AMD EPYC).", "CCSD(T) in a quadruple-zeta basis, in PySCF, 9 runs (1 to 2 atoms): 6 to 234 s each on 4 vCPUs (AMD EPYC).", "ωB97X-D3(BJ) relaxations of a cation, with its vibrations, and its single points in four functionals and with spin–orbit coupling, in PySCF, 3 runs (1 to 2 atoms): 10 to 182 s each on 4 vCPUs (AMD EPYC).", "ωB97X-D3(BJ) relaxations of an anion, with its vibrations, and its single points in four functionals and with spin–orbit coupling, in PySCF, 3 runs (1 to 2 atoms): 16 to 261 s each on 4 vCPUs (AMD EPYC)."]}